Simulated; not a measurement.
{"formula": "AlAs", "space_group": "F-43m", "property": "the band gap in LAK, TASK, mTASK or HLE17, semilocal stand-ins for a hybrid", "method": {"name": "a meta-GGA made for gaps, starting from the crystal as relaxed in r²SCAN", "program": "VASP 6.6.1", "settings": {"functional": "TASK"}, "run_in": "TASK", "in_general": "Each meta-GGA is self-consistent on the ground state's structure and magnetic order, without spin–orbit coupling. In our tests against measured gaps, mean errors for s–p semiconductors and wide-gap insulators were: TASK +0.1 and −0.5 eV, mTASK +0.4 and +0.5, LAK −0.2 and −2.4, HLE17 −0.3 and −1.7, and r²SCAN −0.6 and −2.5. All were low for oxides with empty d shells, and TASK averaged −0.7 in oxides and fluorides. VASP gives the levels, and our own scripts find the band edges. Any check in GPAW calls Libxc through a wrapper of our own for LAK and HLE17, and makes some of its PAW files afresh."}, "structure": {"cell": {"a": 5.678}, "sites": [["Al", "4a", 0, 0, 0], ["As", "4c", 0.25, 0.25, 0.25]], "relaxed_in": "r²SCAN", "starting_structure": "a measured one from the Crystallography Open Database"}, "values": {"band_gap_in_TASK_in_eV": 2.45, "excess_of_the_least_direct_gap_over_the_band_gap_in_TASK_in_eV": 1.27}, "notes_on_the_results": {"notes": ["Band gap in TASK, by VASP, on the structure that r²SCAN gave: 2.45 eV, indirect, from Γ to X. The least direct gap is 3.72 eV, at Γ.", "Band gap in r²SCAN itself, by our DFT code in the ground state: 1.81 eV, indirect, from Γ to X."]}, "run_times": {"this_calculation": ["VASP, TASK ground state and band-edge search (2 atoms, 6×6×6 k-mesh): 49 s on 16 vCPUs (Intel Xeon)."]}}